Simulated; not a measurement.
{"formula": "Ca2TiNbO6", "space_group": "P2_1/m", "property": "magnetic ground state among collinear orders", "method": {"name": "r²SCAN+U (U = 1.4 eV on Ti)", "program": "dft", "known_error": "On oxides and halides with a U in our tests, it told rightly whether a magnet has a net moment or is an antiferromagnet in 158 of 184, missed measured ordered moments by 0.3 μB on average, and gave an order to 10 of 11 that really have none. Its competing phases and elements may have used any of our builds. Put on one zero, their energies agreed within 0.13 meV per atom in nine of ten, but about one magnetic run in fifty ended in another state."}, "notes": ["The moments are spins alone, and a site's is that within a sphere whose radius is about 0.4 of its atom's shortest bond.", "A U can give moments to a compound with one d electron that really has none, as it does the metal SrVO₃, and VO₂, whose ions really pair."], "caution": "Some of these results are doubtful; see the notes after them.", "structure": {"cell": {"a": 5.468, "b": 7.71, "c": 5.642, "beta": 90.23}, "sites": [["Ca", "2e", 0.014, 0.25, 0.4393], ["Ca", "2e", 0.4852, 0.25, 0.9535], ["Ti", "2a", 0, 0, 0], ["Nb", "2d", 0.5, 0, 0.5], ["O", "2e", 0.5978, 0.25, 0.5305], ["O", "2e", 0.9077, 0.25, 0.0247], ["O", "4f", 0.2112, 0.0489, 0.6985], ["O", "4f", 0.3037, 0.0509, 0.2135]], "relaxed_in": "r²SCAN+U (U = 1.4 eV on Ti)", "starting_structure": "a calculated one from the Open Quantum Materials Database"}, "values": {"magnetic_order": "antiferromagnetic", "kind_of_order_is_decided_in_this_method": true, "net_moment_μB_per_formula_unit": 0.0, "site_moments_μB": {"Ti": [0.63, -0.63]}, "list_of_orders": [{"order": "the ground state's order (spins opposed in none of the Ti–Ti pairs at 3.85 Å, none at 5.47 Å and all at 5.64 Å)", "energy_meV_per_magnetic_atom": -10.6}, {"order": "spins opposed in none of the Ti–Ti pairs at 3.85 Å, all at 5.47 Å and all at 5.64 Å", "energy_meV_per_magnetic_atom": -10.1}, {"order": "spins opposed in half of the Ti–Ti pairs at 3.85 Å, all at 5.47 Å and all at 5.64 Å", "energy_meV_per_magnetic_atom": -10.0}, {"order": "spins opposed in half of the Ti–Ti pairs at 3.85 Å, none at 5.47 Å and all at 5.64 Å", "energy_meV_per_magnetic_atom": -9.9}, {"order": "spins opposed in all of the Ti–Ti pairs at 3.85 Å, all at 5.47 Å and all at 5.64 Å", "energy_meV_per_magnetic_atom": -9.5}, {"order": "parallel spins", "energy_meV_per_magnetic_atom": 0}]}, "ground_state": {"method": "r²SCAN+U", "program": "dft", "energy_above_hull_meV_per_atom": 12}, "notes_on_the_results": {"notes": ["By their coarse meshes of k-points, the list's energies can be several meV off.", "In r²SCAN the crystal comes out with no moments instead.", "Spins are parallel out to 5.47 Å, and opposed in all of the Ti–Ti pairs at 5.64 Å and in none at 6.69 Å. The spins form alternating (001) layers, 5.6 Å apart. The pairs that O bridges at over 140° are Ti–O–Ti at 3.85 Å (150°), all parallel.", "This is the lowest state found from 13 collinear starts. The list's distances and energies, per Ti, are from rougher runs with fewer k-points, on the structure relaxed from parallel spins. With the full k-points, and relaxed only where that promised a gain, this state lies 10.5 meV per Ti below parallel spins. Relaxing this order promised next to no gain, so its structure is the one to which the parallel start relaxed. The list leaves out further states, from −9.2 up.", "The electrons with a U may settle in several states, and this is the lowest that a search found in this cell."]}}